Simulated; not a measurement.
{"formula": "C14H7NaO8", "space_group": "P-1", "property": "band gap", "method": {"name": "HSE06, without phonons or spin–orbit coupling, but for the values that name the coupling", "program": "dft", "known_error": "In our tests on 150 semiconductors to which it gave 1 to 4 eV, HSE06 missed the measured gap by 0.3 eV on average, and was up to about 1 eV too narrow in ionic ones."}, "notes": ["Coordinates of k are in the reciprocal axes of the conventional cell."], "caution": "The crystal's structure or ground state is in some doubt; see the notes after the results.", "structure": {"cell": {"a": 7.838, "b": 9.199, "c": 9.199, "alpha": 97.91, "beta": 106.5, "gamma": 111.55}, "sites": [["Na", "2i", 0.2436, 0.0207, 0.0942], ["H", "2i", 0.1028, 0.0754, 0.8061], ["H", "2i", 0.1282, 0.2246, 0.9328], ["H", "2i", 0.1396, 0.6761, 0.1676], ["H", "2i", 0.1647, 0.8883, 0.3841], ["H", "2i", 0.335, 0.2499, 0.6755], ["H", "2i", 0.3668, 0.4597, 0.8961], ["H", "2i", 0.5178, 0.8738, 0.1037], ["C", "2i", 0.2035, 0.4179, 0.1954], ["C", "2i", 0.174, 0.666, 0.2875], ["C", "2i", 0.2067, 0.5346, 0.3207], ["C", "2i", 0.1874, 0.7838, 0.4085], ["C", "2i", 0.2456, 0.5149, 0.4747], ["C", "2i", 0.2714, 0.2604, 0.3801], ["C", "2i", 0.2746, 0.3779, 0.5055], ["C", "2i", 0.2394, 0.7748, 0.5624], ["C", "2i", 0.2627, 0.6365, 0.6001], ["C", "2i", 0.3164, 0.3574, 0.6555], ["C", "2i", 0.3071, 0.6118, 0.7533], ["C", "2i", 0.3334, 0.4752, 0.7784], ["C", "2i", 0.2815, 0.9244, 0.6819], ["C", "2i", 0.3291, 0.7296, 0.8954], ["O", "2i", 0.0603, 0.1073, 0.8912], ["O", "2i", 0.1507, -0.0281, 0.6678], ["O", "2i", 0.1993, 0.7702, 0.9044], ["O", "2i", 0.1854, 0.4284, 0.0626], ["O", "2i", 0.2311, 0.2857, 0.2314], ["O", "2i", 0.3095, 0.1463, 0.3926], ["O", "2i", 0.457, -0.004, 0.7845], ["O", "2i", 0.5012, 0.7809, 1.0075]], "relaxed_in": "r²SCAN+rVV10", "starting_structure": "a measured one from the Crystallography Open Database"}, "values": {"band_gap_eV": 2.71, "gap_type": "indirect", "valence_top_at": "zone-boundary point k = (−0.5, 0.5, 0.5)", "conduction_bottom_at": "zone-boundary point k = (0.5, 0, −0.5)", "least_direct_gap_eV": 2.77, "least_direct_gap_at": "zone-boundary point k = (0.5, 0, −0.5)", "band_gap_with_spin_orbit_eV": 2.71}, "ground_state": {"method": "r²SCAN+rVV10", "program": "dft", "energy_above_hull_meV_per_atom": 170, "band_gap_eV": 2.08, "magnetic_order": "none"}, "notes_on_the_results": {"notes": ["Spin–orbit coupling doesn't change the gap in r²SCAN on this structure, and so is taken not to change HSE06's.", "The remaining notes are on the crystal's structure and ground state.", "The crystal's relaxation moved far from the starting structure.", "Its volume ends 7% smaller than in the measured structure from which it began. The calculation leaves out thermal and zero-point expansion."]}, "run_times": {"this_property": ["HSE06 single point with band energies (60 atoms, 3×3×3 k-mesh, bands at 7 k-points): 38 s on 32 vCPUs (AMD EPYC).", "r²SCAN single point, 2 runs (60 atoms): 12 s (3×3×3 k-mesh) and 25 s (80 k-points) on 16 vCPUs (AMD EPYC).", "r²SCAN single point with band energies, 3 runs (60 atoms, 3×3×3 k-mesh): from 16 s (bands at 30 k-points) to 27 s (bands at 95 k-points) on 16 vCPUs (AMD EPYC), summing to 66 s.", "r²SCAN+SOC single point with band energies (60 atoms, 3×3×3 k-mesh, with a search for the band edges over many further k-points): 30 s on 16 vCPUs (AMD EPYC).", "Together these used 56 vCPU-minutes.", "Of these, the runs added for a study of the band edges with spin–orbit coupling (methods run: r²SCAN, r²SCAN+SOC) used 35 vCPU-minutes.", "A calculation may also rest on runs that weren't added for it."]}}